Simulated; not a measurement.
{"formula": "MgGaAlSe4", "space_group": "I-4", "property": "Seebeck coefficient against doping and temperature", "of": {"carriers": "holes"}, "method": {"name": "Boltzmann equation at a constant relaxation time, on r²SCAN's bands with spin–orbit coupling and without rVV10", "program": "The DFT code and BoltzTraP2 26.3.1", "known_error": "In our only tests with gaps over 1 eV in r²SCAN, on three oxides and TiCoSb, whose gaps reach 2.2 eV, it fell short of all 14 measured coefficients, typically by a third."}, "notes": ["BoltzTraP2 interpolated the bands from 310 k-points that symmetry leaves distinct, and misses further points near the edges by about 2 meV.", "Each mass is that of one parabolic band with as many holes and the same conductivity or Seebeck coefficient.", "The values without an axis are for grains of all orientations side by side.", "While one sign of carrier conducts, the coefficient depends on how the relaxation time changes with energy, and not on its length. The second set of values has scattering in proportion to the density of states, which in doped crystals missed measurements by more, nearly always falling short, and sometimes had the wrong sign.", "Doping only moves the Fermi level in the static crystal's bands, which is crude at 10²¹ per cm³. Phonon drag and polarons are left out, and whether the crystal can be so doped or so heated isn't calculated.", "The remaining notes are on the crystal's structure and ground state.", "The gap in r²SCAN+rVV10 is typically 20 to 30% too narrow, by our tests."], "caution": "Some of these results are doubtful; see the notes after them.", "structure": {"cell": {"a": 5.729, "c": 10.701}, "sites": [["Mg", "2a", 0, 0, 0], ["Ga", "2b", 0, 0, 0.5], ["Al", "2c", 0, 0.5, 0.25], ["Se", "8g", 0.2335, 0.2419, 0.636]], "relaxed_in": "r²SCAN+rVV10", "starting_structure": "a calculated one, made by putting other elements into a structure from the Materials Project or the Crystallography Open Database and relaxing it with the learned potential PET-OMat"}, "values": {"net_doping_per_cm3": [1e+18, 1e+19, 1e+20, 1e+21], "seebeck_coefficient_microvolt_per_K": {"300 K": [634, 436, 247, 104], "600 K": [745, 546, 350, 170], "900 K": [796, 598, 400, 209]}, "seebeck_coefficient_with_scattering_by_density_of_states_microvolt_per_K": {"300 K": [553, 356, 170, 30], "600 K": [662, 464, 269, 98], "900 K": [733, 535, 338, 158]}, "seebeck_coefficient_by_axis_microvolt_per_K": {"a": {"300 K": [627, 430, 240, 96], "600 K": [734, 536, 340, 159], "900 K": [788, 590, 392, 201]}, "c": {"300 K": [647, 449, 259, 116], "600 K": [762, 563, 367, 185], "900 K": [808, 610, 412, 219]}}, "conductivity_over_relaxation_time_1e18_per_ohm_m_s": {"300 K": [0.019, 0.19, 1.9, 16], "600 K": [0.014, 0.14, 1.4, 12], "900 K": [0.011, 0.11, 1.1, 9.8]}, "conductivity_over_relaxation_time_by_axis_1e18_per_ohm_m_s": {"a": {"300 K": [0.019, 0.19, 1.8, 14], "600 K": [0.013, 0.13, 1.3, 11], "900 K": [0.0097, 0.097, 0.95, 8.5]}, "c": {"300 K": [0.019, 0.19, 1.9, 18], "600 K": [0.016, 0.16, 1.6, 15], "900 K": [0.013, 0.13, 1.3, 12]}}, "fermi_level_below_the_valence_band_top_eV": {"300 K": [-0.12, -0.06, 0.0, 0.1], "600 K": [-0.32, -0.2, -0.08, 0.06], "900 K": [-0.54, -0.36, -0.18, 0.01]}, "conductivity_mass_in_electron_masses": {"300 K": [1.5, 1.5, 1.5, 1.8], "600 K": [2.0, 2.0, 2.0, 2.3], "900 K": [2.6, 2.6, 2.6, 2.9]}, "seebeck_mass_in_electron_masses": {"300 K": [3.0, 3.0, 3.1, 3.8], "600 K": [3.5, 3.5, 3.5, 3.7], "900 K": [3.5, 3.5, 3.5, 3.5]}, "highest_power_factor_over_relaxation_time_1e10_W_per_m_K2_s": {"300 K": 17, "600 K": 35, "900 K": 43}, "doping_at_that_power_factor_per_cm3": {"300 K": 9e+20, "600 K": 1e+21, "900 K": 1e+21}, "seebeck_coefficient_at_that_power_factor_microvolt_per_K": {"300 K": 109, "600 K": 170, "900 K": 209}, "gap_of_these_bands_eV": 2.73}, "ground_state": {"method": "r²SCAN+rVV10", "program": "dft", "energy_above_hull_meV_per_atom": 1, "magnetic_order": "none"}, "notes_on_the_results": {"notes": ["The bands have a gap of 2.73 eV, against a gap of 2.85 eV without spin–orbit coupling.", "Within 0.3 eV of their top, the valence bands have maxima at Γ (one valley), at Γ (one valley, 0.02 eV lower) and at the zone-boundary point k = (0.5, 0.5, 0) (2 valleys, in one spin–orbit branch, 0.17 eV lower). Here k is in the reciprocal axes of the conventional cell. Valleys with a barrier of under 15 meV between them count as one. Where the coupling parts the spins, a valley that is named for a point may lie beside it.", "The highest power factor is sought among the dopings of 10¹⁷ to 10²¹ per cm³ that give the coefficient the carriers' own sign, and leave the Fermi level within 0.5 eV of the gap. At 600 and 900 K it is still rising at one of those limits."]}, "run_times": {"this_property": ["r²SCAN single point, 2 runs (7 atoms): 10 s (4×4×4 k-mesh) and 19 s (245 k-points) on 4 vCPUs (AMD EPYC).", "r²SCAN single point with band energies, 2 runs (7 atoms, 4×4×4 k-mesh): 12 s (bands at 18 k-points) and 19 s (bands at 62 k-points) on 4 vCPUs (AMD EPYC).", "r²SCAN+SOC single point with band energies, 3 runs (7 atoms, 4×4×4 k-mesh): from 12 s (bands at 39 k-points) to 34 s (bands at 156 k-points) on 16 vCPUs (AMD EPYC), summing to 78 s.", "BoltzTraP2, band interpolation and Boltzmann transport (7 atoms, 16 bands, 310 irreducible k-points): 9 s on 4 vCPUs (AMD EPYC).", "BoltzTraP2, band interpolation and search for valleys (7 atoms, 16 bands, 310 irreducible k-points): 5 s on 4 vCPUs (AMD EPYC).", "Together these used 26 vCPU-minutes."]}}